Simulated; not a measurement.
{"formula": "BP", "space_group": "F-43m", "property": "the thermal expansion, the Grüneisen parameter, and the volume and bulk modulus when warm", "method": {"name": "quasi-harmonic phonons, starting from the crystal as relaxed in r²SCAN", "program": "The DFT code; the learned potential PET-OMAD; the learned potential PET-MAD; the learned potential PET-OMat", "settings": {"functional": "PBEsol", "axes": false}, "run_in": "PBEsol", "by_quantity": ["bulk modulus: PBEsol, Reuss's bound at 300 K, on the crystal relaxed again in that", "Grüneisen parameter, linear thermal expansion: PBEsol, quasi-harmonic to first order, at 300 K, on the crystal relaxed again in that", "heat capacity: PBEsol, quasi-harmonic to first order, at constant pressure, with the electrons' part, if any, at 300 K, on the crystal relaxed again in that", "mean linear thermal expansion: PBEsol, quasi-harmonic to first order, on the crystal relaxed again in that"], "in_general": "Phonons at a few wavevectors are calculated with the crystal pulled and pushed, after relaxing it in the chosen functional. Grüneisen's relation gives the expansion, at the volume of 0 K. Further anharmonicity and magnetic disorder are left out. For 50 simple crystals at 300 K, PBEsol and r²SCAN were typically 5–10% off measurement, and one time in ten a quarter off (Adachi, 2009; Corruccini and Gniewek, 1961; others). The DFT code gives the forces and stresses. Our own scripts take the compliance and the phonons by finite differences, and sum over the modes. Learned potentials, on structures that they relaxed, usually guide the choice of wavevectors and swelling.", "caveats": ["Learned potentials only chose its wavevectors and screened its stability.", "This first-order formula was chosen here over the full quasi-harmonic one because it matched measured expansions better, and this crystal may have been among those compared."]}, "caution": "Some of these results are doubtful; see the notes after them.", "structure": {"cell": {"a": 4.537}, "sites": [["B", "4a", 0, 0, 0], ["P", "4c", 0.25, 0.25, 0.25]], "relaxed_in": "r²SCAN", "starting_structure": "a measured one from the Crystallography Open Database"}, "values": {"mean_linear_thermal_expansion_at_300_K_by_PBEsol_in_10⁻⁶/K": 3.0, "mean_linear_thermal_expansion_from_300_to_1000_K_by_PBEsol_in_10⁻⁶/K": 5.0, "mean_Grüneisen_parameter_at_300_K_by_PBEsol": 0.71, "thermal_pressure_coefficient_at_300_K_by_PBEsol_in_MPa/K": 1.5, "Reuss_bulk_modulus_at_300_K_by_PBEsol_in_GPa": "164.7 (and 169.6 at 0 K without vibrations)", "heat_capacity_at_constant_pressure_at_300_K_by_PBEsol_in_J/(K·mol_of_atoms)": 14.8, "volume_at_300_K_with_vibrations_by_PBEsol_in_Å³_per_atom": "11.66 (and 11.55 without them)", "mean_linear_thermal_expansion_at_300_K_in_the_full_quasi-harmonic_approximation_by_PBEsol_in_10⁻⁶/K": 3.0, "share_of_the_positive_part_of_the_expansion_at_300_K_that_modes_with_a_negative_Grüneisen_parameter_cancel_by_PBEsol_in_%": 0}, "notes_on_the_results": {"notes": ["Thermal expansion, quasi-harmonic to first order, in the DFT code with PBEsol, after relaxing the crystal again in that method, to 11.55 Å³ per atom. The phonons are frozen waves at 5 special wavevectors, in supercells of up to 8 atoms, with the crystal pulled and pushed by up to 0.8%. The wavevectors were chosen by the learned potentials PET-OMAD and PET-MAD, which give 3.0 and 2.9 × 10⁻⁶/K for the mean coefficient, on structures that the potentials relaxed and DFT didn't. In our tests such a set typically missed a denser one's mean coefficient by 1%, and one time in ten by 4%.", "At 300 K the mean linear coefficient is 3.0 × 10⁻⁶/K. The mean coefficient is 0.3 at 100 K, 1.6 at 200 K, 4.0 at 400 K, 4.7 at 500 K, 5.3 at 700 K, 5.8 at 1000 K and 5.9 at 1300 K, and averages 5.0 from 300 to 1000 K. The modes and the stiffness are kept as at 0 K, so a real crystal's coefficient usually rises further when hot.", "At 300 K the coefficient is the mean Grüneisen parameter, 0.71, times the heat capacity, 2.10 J/(K cm³), over three times the bulk modulus, 165.2 GPa by Reuss's bound, all at the volume that zero-point motion gives at 0 K. The first two multiply to the thermal pressure coefficient, by which the pressure rises at fixed volume: 1.50 MPa/K. The full quasi-harmonic approximation, which lets the crystal soften as it swells and here, as a simplification, takes each frequency as a straight line in the strain, gives 3.0 × 10⁻⁶/K, and in insulators tends to overshoot.", "The lowest third of the modes, at 291 cm⁻¹ on average and with 81% of their kinetic energy on P, have a Grüneisen parameter of 0.33, and add 0.7 × 10⁻⁶/K to the mean coefficient. For the middle third (564 cm⁻¹, 51% on P) those are 0.95 and 1.3, and for the highest (768 cm⁻¹, 82% on B) 1.23 and 1.1. In our test, a finer set of wavevectors typically moved such a parameter by under 0.1, but by up to 0.4, and a frequency by up to 6%. Modes with a negative Grüneisen parameter cancel under 1% of what the rest adds.", "Zero-point motion changes the static crystal's volume by +0.86%, and warming to 300 K by a further +0.10%, which makes 11.66 Å³ per atom. That takes the bulk modulus from the static crystal's 169.6 GPa to 164.7. The heat capacity at 300 K is 14.7 J/(K·mol of atoms) at constant volume, and 14.8 at constant pressure.", "The calculated modes' frequencies follow, in cm⁻¹ at the volume of 0 K, with each one's Grüneisen parameter under an even pressure in brackets. At q = (1/4, 1/4, 1/4), which stands for 12.5% of the zone: 2 × 176 (0.09), 344 (1.10), 2 × 778 (1.12), 792 (1.07). At q = (1/2, 0, 0), which stands for 12.5% of the zone: 2 × 236 (0.31), 360 (0.95), 2 × 748 (1.23), 805 (1.06). At q = (3/4, 1/4, 1/4), which stands for 37.5% of the zone: 279 (−0.03), 360 (0.48), 455 (0.89), 700 (1.27), 728 (1.35), 785 (1.23). At q = (1/2, 1/2, 0), which stands for 25.0% of the zone: 258 (0.04), 350 (0.62), 410 (0.92), 712 (1.18), 741 (1.26), 786 (1.27). At W, which stands for 12.5% of the zone: 363 (0.31), 408 (0.28), 435 (1.01), 667 (1.23), 710 (1.49), 779 (1.36). Here q is in the reciprocal axes of the conventional cell.", "In DFT the crystal is stable at the wavevectors that were calculated, near the volume that zero-point motion gives it, and hasn't been tested elsewhere. It is stable throughout the zone in the learned potentials PET-OMAD, PET-MAD and PET-OMat, on structures that the potentials relaxed and DFT didn't. Left out are defects, melting and other changes of phase, and any anharmonicity beyond the modes' shift with strain."], "on_the_method": {"caveats": ["The wavevectors were chosen by the learned potentials PET-OMAD and PET-MAD, which give 3.0 and 2.9 × 10⁻⁶/K for the mean coefficient, on structures that the potentials relaxed and DFT didn't. In our tests such a set typically missed a denser one's mean coefficient by 1%, and one time in ten by 4%.", "For the middle third (564 cm⁻¹, 51% on P) those are 0.95 and 1.3, and for the highest (768 cm⁻¹, 82% on B) 1.23 and 1.1. In our test, a finer set of wavevectors typically moved such a parameter by under 0.1, but by up to 0.4, and a frequency by up to 6%."]}}, "run_times": {"this_calculation": ["PBEsol single point, 28 runs: from 1 s (2 atoms, 7×7×7 k-mesh) to 9 s (8 atoms, 294 k-points) on 4 vCPUs (Intel Xeon), summing to 2.5 min.", "PBEsol relaxation (2 atoms, 7×7×7 k-mesh, 4 steps): 1 s on 4 vCPUs (Intel Xeon).", "The learned potential PET-OMAD, relaxation, and quasi-harmonic phonons in supercells (2-atom unit cell): 21 s on 4 vCPUs (AMD EPYC).", "The learned potential PET-MAD, relaxation, and quasi-harmonic phonons in supercells (2-atom unit cell): 42 s on 4 vCPUs (AMD EPYC).", "The learned potential PET-OMat, relaxation, and quasi-harmonic phonons in supercells (2-atom unit cell): 20 s on 4 vCPUs (AMD EPYC).", "Together these used 16 vCPU-minutes."]}}